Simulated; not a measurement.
{"formula": "Li4AlIrO6", "space_group": "C2", "property": "orbital make-up of the electronic states", "method": {"name": "r²SCAN, with Löwdin's projections of the states", "program": "our DFT code", "known_error": "In our tests on 61 crystals, our DFT code and VASP agreed within 0.05 eV on a centre and 1 point on a share nine times in ten, but another choice of orbitals often changes a share by 10 to 60% of itself, and typically moves a centre by 0.1 eV, or by 0.3 for an early metal's d and 0.7 for a metal's p."}, "notes": ["Our DFT code projects the states on free atoms' orbitals, made orthogonal by Löwdin's method, and our own script averages over energy, so counts and shares are approximate.", "A shell's centre is the mean energy of the middle 80% of its filled states, over all its element's atoms, and its marks are the means around their 10% and 90% points. Its count includes its share of the bonds, so a formally empty shell has one too.", "What a shell has below the lowest energy that is counted, as in the 2s bands of N, O and F, is left out, so its count can be short.", "Energies are from the Fermi level, and states are counted down to −12 eV. A shell may have gaps between its marks, so its centre is a mean and needn't be a level. Weight in a distant band can pull a mark far out, and the centre too.", "Densities of states are of both spins, and are converged to about 5%, except beside narrow peaks and in dips. Those at the Fermi level are averaged over about 0.1 eV, so beside a steep edge they take in its tail.", "The rest of the states lies in shells that aren't named, such as most elements' outer s, or in no orbital, as between the atoms. Most metals' empty p shells aren't projected on, so their neighbours' counts and shares take in part of that weight.", "These states are calculated without spin–orbit coupling, which would split Ir 5d.", "The remaining notes are on the crystal's structure and ground state.", "Without a U, r²SCAN can turn an insulating oxide or halide with moments into a metal.", "The magnetic orders were compared without spin–orbit coupling, which is strong on Ir, and can change which is lowest.", "r²SCAN can give a metal moments that are too large, or that the real one lacks, and can choose the wrong order."], "caution": "The crystal's structure or ground state is in some doubt; see the notes after the results.", "values": {"filled_shells": {"Al 3p": {"electrons_per_atom": 0.6, "centre_eV": -5.45, "lower_mark_eV": -7.2, "upper_mark_eV": -2.7}, "Ir 5d": {"electrons_per_atom": 6.4, "centre_eV": -4.64, "lower_mark_eV": -7.3, "upper_mark_eV": -0.5}, "O 2p": {"electrons_per_atom": 5.1, "centre_eV": -3.93, "lower_mark_eV": -6.8, "upper_mark_eV": -1.9}}, "states_at_the_fermi_level_per_eV_per_atom": 0.11, "mean_states_per_eV_per_atom_in_ranges_from_the_fermi_level": {"−1.5 to 0 eV": 0.22, "−0.3 to 0 eV": 0.23, "0 to 0.3 eV": 0.24, "0 to 1.5 eV": 0.11}, "shares_at_the_fermi_level_percent": {"Ir 5d": 56, "O 2p": 40, "Al 3p": 1, "the rest": 4}, "states_at_the_fermi_level_per_eV_per_atom_of_its_element": {"Al 3p": 0.007, "Ir 5d": 0.75, "O 2p": 0.09}}, "structure": {"cell": {"a": 5.012, "b": 8.692, "c": 5.037, "beta": 109.6}, "sites": [["Li", "2a", 0, 0, 0], ["Li", "2a", 0, 0.321, 0], ["Li", "2a", 0, 0.6581, 0], ["Li", "2b", 0, 0.1586, 0.5], ["Al", "2b", 0, 0.4932, 0.5], ["Ir", "2b", 0, 0.8262, 0.5], ["O", "4c", 0.221, 0.6544, 0.7291], ["O", "4c", 0.2385, 0.4847, 0.275], ["O", "4c", 0.2473, 0.3394, 0.7246]], "relaxed_in": "r²SCAN", "starting_structure": "a calculated one from the Open Quantum Materials Database"}, "ground_state": {"method": "r²SCAN", "program": "our DFT code", "energy_above_hull_meV_per_atom": 18, "magnetic_order": "ferromagnetic", "kind_of_order_is_decided_in_this_method": false}, "notes_on_the_results": {"notes": ["Within 1.5 eV of the Fermi level the density of states, per eV and atom and averaged over about 0.1 eV, is highest (0.41) at +0.40 eV. It stays above half of that from +0.12 to +0.53 eV. Within 1.5 eV of the Fermi level it is lowest (0.000) at the upper end of that range.", "The remaining notes are on the crystal's structure and ground state.", "The magnetic order is undecided, since the lowest states are too close to rank with confidence.", "Spin–orbit coupling takes the ground state's density of states at the Fermi level from 0.11 to 0.17 per eV per atom.", "By the formula's charges, its Ir has four 5d electrons, and in an octahedron spin–orbit coupling usually leaves such an ion with no moment (J = 0). So the real crystal may well have no moments on Ir, and no order of them. In our tests K₂OsBr₆ and Ba₂YIrO₆ kept their moments even with the coupling, though both are really non-magnetic (Warzanowski et al., doi:10.1103/PhysRevB.108.125120, 2023; and Hammerath et al., arXiv:1707.06027, 2017)."]}, "run_times": {"this_property": ["Our DFT code, r²SCAN single point with density of states (12 atoms, 648 k-points, 3,584-point k-mesh for the density of states, spin-polarised): 3.7 min on 16 vCPUs (Intel Xeon)."]}}